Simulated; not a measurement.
{"formula": "ScCuIn5", "space_group": "P4/mmm", "property": "Bader charges", "method": {"name": "r²SCAN, with Bader's analysis of the density", "program": "our DFT code", "known_error": "In our tests on over 100 crystals, our DFT code's and VASP's mean charges of an element differed by 0.01 e in the median, and by about 0.3 e at most, in perchlorates, where our DFT code's match a calculation with all the electrons."}, "notes": ["Sites are numbered by element in the order of the structure's list, and are given only where an element's atoms differ by 0.05 e or more.", "A Bader charge is not an oxidation state: in a salt it's usually smaller, and in an alloy it also counts how the atoms share the space.", "Our own script averages the atoms' charges, and gives any maximum of the density on a bond between two like atoms of a non-metal or metalloid to those atoms.", "Electrons between the atoms, as in an electride, count as an atom's unless the density has a maximum there."], "structure": {"cell": {"a": 4.594, "c": 7.321}, "sites": [["Sc", "1a", 0, 0, 0], ["Cu", "1b", 0, 0, 0.5], ["In", "1c", 0.5, 0.5, 0], ["In", "4i", 0, 0.5, 0.2947]], "relaxed_in": "r²SCAN", "starting_structure": "a calculated one from the Alexandria database"}, "values": {"mean_charges_e": {"Sc": 1.39, "Cu": -0.33, "In": -0.21}, "charges_of_unlike_sites_e": {"In1": -0.39, "In2": -0.17}, "mean_basin_volumes_Å3": {"Sc": 13.3, "Cu": 15.8, "In": 25.1}}, "ground_state": {"method": "r²SCAN", "program": "our DFT code", "energy_above_hull_meV_per_atom": 40, "magnetic_order": "none"}, "run_times": {"this_property": ["Our DFT code, r²SCAN single point with Bader charges (7 atoms, 576 k-points): 20 s on 4 vCPUs (AMD EPYC)."]}}